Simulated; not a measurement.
{"formula": "Rb2(NH3)2C2", "space_group": "C2/m", "property": "refractive index and optical absorption", "method": {"name": "r²SCAN by independent particles, moved to HSE06's gap, without excitons, local fields, phonons or spin–orbit coupling", "program": "dft", "known_error": "In our tests on 54 crystals with direct gaps over 1.2 eV, it missed the refractive index measured below the gap by 3% on average, while Abbe numbers were about a quarter too high, and absorption near the edge was often only half the measured."}, "notes": ["Coordinates of k are in the reciprocal axes of the conventional cell.", "The remaining notes are on the crystal's structure and ground state.", "The gap in r²SCAN is typically 20 to 30% too narrow, by our tests."], "structure": {"cell": {"a": 10.759, "b": 4.92, "c": 11.516, "beta": 99.59}, "sites": [["Rb", "4i", 0.0801, 0, 0.3386], ["Rb", "4i", 0.3107, 0, 0.8998], ["C", "4i", 0.0076, 0, 0.947], ["C", "4i", 0.4507, 0, 0.4621], ["N", "4i", 0.2351, 0, 0.6258], ["N", "4i", 0.3749, 0, 0.1761], ["H", "4i", 0.2993, 0, 0.5688], ["H", "4i", 0.3919, 0, 0.2666], ["H", "8j", 0.0808, 0.3329, 0.8521], ["H", "8j", 0.1786, 0.1674, 0.6033]], "relaxed_in": "r²SCAN", "starting_structure": "a calculated one from the Materials Cloud three-dimensional crystals database, as copied in the data set Massive Atomic Diversity"}, "values": {"refractive_index_at_long_wavelengths": 1.66, "electronic_permittivity": 2.76, "refractive_index_at_589_nm": 1.69, "refractive_index_at_589_nm_by_polarisation": {"along b": 1.64, "at 12° from a": 1.69, "at 22° from c": 1.74}, "birefringence_at_long_wavelengths": 0.082, "birefringence_at_589_nm": 0.094, "abbe_number": 37, "onset_of_direct_absorption_at_1_per_μm_eV": 5.56, "onset_above_band_gap_eV": 0.35, "onset_of_direct_absorption_at_10_per_μm_eV": 6.07, "direct_absorption_at_589_nm_per_μm": 0, "efficiency_of_an_ideal_solar_cell_0.5_μm_thick_by_direct_absorption_percent": 0.0}, "ground_state": {"method": "r²SCAN", "program": "dft", "energy_above_hull_meV_per_atom": 188, "magnetic_order": "none"}, "notes_on_the_results": {"notes": ["Every transition is moved up by 0.95 eV, which makes the least direct gap 5.22 eV, as in HSE06. That is also its band gap, to within 0.02 eV.", "The transition across r²SCAN's least direct gap, at the zone-boundary point k = (0.5, 0.5, −0.5), is forbidden or nearly so: its Kane energy 2|p|²/m is under 0.01 eV. The first transition at that point whose mean Kane energy is 1 eV or more lies 0.81 eV higher.", "Direct absorption that is under 1 per μm, but can still matter in a thick piece, begins at the least direct gap of 5.22 eV.", "Some polarisation reaches 1 per μm at 5.44 eV, and at 5.69 eV all of them do, a spread of 0.25 eV. The first polarisation lies perpendicular to the ab plane and the last perpendicular to the bc plane, 81° apart.", "Up to 12 eV, the mean ε₂, smoothed by 0.1 eV, has peaks of 4.9 at 6.8 eV and 3.1 at 8.3 eV.", "The onsets share the error of HSE06's gap. In our tests on crystals other than halides to which it gave 4 to 6 eV, HSE06 missed 14 measured band gaps by 0.4 eV on average, nearly always too narrow, and 28 edges of absorption by as much, either way."]}, "run_times": {"this_property": ["HSE06 single point with band energies (24 atoms, 24 k-points, bands at 3 k-points): 19 s on 16 vCPUs (AMD EPYC).", "r²SCAN single point with independent-particle optics (24 atoms, 72 k-points, 36-point k-mesh for the optics, 109 bands, k·p interpolation between the k-points): 38 s on 4 vCPUs (AMD EPYC).", "r²SCAN single point with independent-particle optics (24 atoms, 72 k-points, 1 k-point for the optics, 40 empty bands): 22 s on 4 vCPUs (AMD EPYC).", "Together these used 9.1 vCPU-minutes."]}}